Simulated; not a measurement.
{"formula": "MgRuAl4", "space_group": "Pmma", "property": "optical response and colour of a metal", "method": {"name": "r²SCAN", "program": "dft", "known_error": "In our tests on 21 metals, its reflectance near 633 nm missed the measured one by 4 percentage points in the median, but by 19 to 28 in copper, TiN and AuAl₂, and in an earlier test by 38 in VN."}, "notes": ["The spectrum is that of independent particles, without local fields or spin–orbit coupling. The free electrons' damping isn't calculated, but taken as 0.1 eV. The transitions between bands are smeared by 0.1 eV, and their lifetimes, which would smooth peaks and dips, are left out.", "A reflectance is a flat surface's at normal incidence, and the colour is that of its mirror reflection in daylight. They and ε are means over polarisations. The film is free-standing and has that mean ε, and the sunlight is AM1.5G. The sphere is far smaller than the wavelength, and a value for a range is a mean over photon energy.", "The lowest plasmon is taken as the first energy at which ε₁ rises through zero with an ε₂ under 2, or under 5 if that zero is sharp. The strongest peak of energy loss can lie far higher. Over 8 eV ε₁ often grazes zero, so the plasmon can be many eV wide, and another zero could have counted. Its energy hasn't been tested against measurement."], "caution": "The crystal's structure or ground state is in some doubt; see the notes after the results.", "structure": {"cell": {"a": 8.551, "b": 3.156, "c": 7.252}, "sites": [["Mg", "2e", 0.25, 0, 0.4419], ["Ru", "2e", 0.25, 0, 0.8219], ["Al", "2a", 0, 0, 0], ["Al", "2f", 0.25, 0.5, 0.0991], ["Al", "4j", 0.0421, 0.5, 0.6854]], "relaxed_in": "r²SCAN", "starting_structure": "a guess, made by putting other elements into a known structure and scaling its cell"}, "values": {"unscreened_plasma_energy_of_free_electrons_eV": 3.86, "least_unscreened_plasma_energy_over_polarisations_eV": 3.66, "polarisation_of_plasmon_and_onset": "along c", "lowest_plasmon_eV": 17.32, "interband_onset_eV": null, "reflectance_percent": {"450 nm": 57, "550 nm": 59, "633 nm": 57, "650 nm": 56}, "permittivity_at_633_nm": {"ε1": 12, "ε2": 31}, "interband_ε2": {"0.5 eV": 37, "0.75 eV": 23, "1 eV": 20, "1.25 eV": 20, "1.5 eV": 24, "2 eV": 32, "3 eV": 25, "5 eV": 8.0}, "colour_CIELAB": {"L*": 81, "a*": -1, "b*": 1, "C*": 1}, "sunlight_absorbed_by_an_opaque_piece_percent": 44, "daylight_through_a_10_nm_film_percent": 14, "width_of_hyperbolic_range_eV": 0.0, "absorption_of_a_small_sphere_in_water_um2_per_um3": {"400 to 700 nm": 8.9, "700 to 1350 nm": 3.7}, "mean_interband_ε2_from_800_to_2500_nm": 23}, "ground_state": {"method": "r²SCAN", "program": "dft", "energy_above_hull_meV_per_atom": 56, "magnetic_order": "none"}, "notes_on_the_results": {"notes": ["The free electrons' plasma energy is 3.86 eV (3.8 along a, 3.7 along b and 4.1 along c). The plasmon is given for light polarised along c, where the crystal conducts best. That polarisation's ε₁ first rises through zero at 0.78 eV, but with an ε₂ of 32 that is too damped to count as a plasmon. The lowest zero that is sharp, or has little loss, is the plasmon at 17.32 eV.", "Up to 8 eV, the mean ε₂ of the transitions between bands has a local peak of 32 at 2.1 eV. For light polarised along c, the ε₂ of the transitions between bands is already over 1 at 0.3 eV, the lowest energy that is looked at, so no onset is given. A clear window, in which it stays under 1 just above the plasmon, is looked for only where the plasmon lies under 5 eV.", "At 633 nm, depending on the polarisation, it reflects 58% along a, 54% along b and 58% along c, a contrast of 5 points by the unrounded values.", "The absorption of a small sphere of it in water has no strong, clear peak between 0.5 and 5 eV, but rises to 54 μm² per μm³ by 5 eV. The sphere's plasmon needs ε₁ near −3.5 and a small ε₂.", "From 2.23 eV to 3.17 eV, ε₁ is negative for one polarisation and positive for another, and that is the widest of several such stretches. But to count as hyperbolic it has to be larger in size than ε₂ in both, and no such range is 0.05 eV wide. Within that stretch it comes nearest at 2.90 eV, where ε is −3.3 + 28i along a, 4.7 + 27i along b and −4.0 + 23i along c.", "The remaining notes are on the crystal's structure and ground state.", "The crystal's relaxation moved far from the starting structure."]}, "run_times": {"this_property": ["r²SCAN single point with independent-particle optics (12 atoms, 320 k-points, 160-point k-mesh for the optics, 108 bands, k·p interpolation between the k-points): 57 s on 4 vCPUs (AMD EPYC)."]}}